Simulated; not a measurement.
{"material": "P4/nmm Ta₂Se(001) on P-6m2 NbN(10-10)", "family": "joints between two conductors", "design": {"substrate": "NbN P-6m2", "film": "Ta2Se", "fit": 1}, "method": "One abrupt interface between two stoichiometric slabs in vacuum, at 0 K, with the film strained to the substrate. Indices are on the axes of each space group's standard setting. Each crystal was relaxed beforehand in r²SCAN+rVV10 in VASP. The learned potential PET-MAD ranked its faces and endings, and with D3 chose the arrangement, and but for magnetic metals and some other magnets set the film's thinning and inner displacements and each slab's far face, which DFT holds as they are. r²SCAN+rVV10 in our DFT code (PAW, 480 eV, dipole correction) relaxed up to 6 Å on each side of the interface, and the same atoms of each slab alone, for up to three pairs of endings. The values are those of the pair with the highest work of separation less the cost of its two cuts, which is the potential's less what the bare slabs gain in DFT.", "check_against_measurements": {"summary": "The works were compared with published values for 30 pairs. The 6 pairs of solid elements, whose values rest on estimated surface energies, were 0.27 J/m² off (root mean square), but the 24 of a metal on a carbide, nitride or boride, mostly measured as liquid drops and then raised by 28% (the median by which the solid metals' calculated surface energies exceed their liquids' measured surface tensions), were 1.3 J/m² too high on average, and their differences hardly beat predicting none (1.15 against 1.26 J/m²). The work functions of 41 faces, nearly all of elements, were 0.31 eV off, and 0.11 eV too low on average. Works between other compounds, and the distance, are unchecked. About a fifth of the library was added after this comparison: most of its magnets, ordered alloys and semimetals, every crystal of over 24 atoms, and those with Pr, Nd or a noble gas.", "properties": {"work of separation": {"bar": "missed, with an error in a change of 1.18 J/m², against a bar of 0.45 and 1.44 for predicting no change", "least_change_taken_as_resolved": "1.45 J/m²"}, "contact potential": {"bar": "missed, with an error in a change of 0.41 eV, against a bar of 0.30 and 0.82 for predicting no change", "least_change_taken_as_resolved": "0.45 eV"}}}, "warnings": ["Nothing tests how far the two crystals would react in time, or whether this interface could be grown. Other faces, endings or oxygen contents can give very different values."], "substrate": {"formula": "NbN", "space_group": "P-6m2", "lattice_lengths_A": [2.948, 2.948, 2.873], "face": "(10-10)", "cells_in_the_ending": 1, "outer_planes_before_relaxing": "N, Nb at 0.9 Å, N at 2.6 Å", "on_the_relaxed_bare_face": "each element's outermost atom lies at a depth of 0.0 Å for N and 0.6 Å for Nb", "bare_work_function_eV": 5.58}, "film": {"formula": "Ta2Se", "space_group": "P4/nmm", "lattice_lengths_A": [3.366, 3.366, 9.98], "face": "(001)", "cells_in_the_ending": 1, "outer_planes_before_relaxing": "Se, Ta at 1.2 Å, Ta at 2.8 Å", "on_the_relaxed_bare_face": "each element's outermost atom lies at a depth of 0.0 Å for Se and 1.3 Å for Ta", "note": "The lattice lengths are the unstrained crystal's, and the bare levels the strained film's.", "bare_work_function_eV": 3.74}, "fit": "4 cells of Ta₂Se(001) on 5 of NbN(10-10), with [010] along [1-21-6], in 42.3 Å² and 98 atoms; the film is strained by −2.1% and −4.6% in the plane and +4.0% along its normal", "values": {"work_of_separation_J_per_m2": 0.68, "shortest_distance_across_A": 2.95, "contact_potential_eV": -1.84}, "standard_errors": {}, "definitions": {"work_of_separation_J_per_m2": "The energy to part the interface into two relaxed slabs, with the film still strained.", "shortest_distance_across_A": "The shortest distance between an atom of the substrate and one of the film.", "contact_potential_eV": "The film's work function less the substrate's, on the bare faces that join."}, "search": ["the learned potential PET-MAD, with D3's dispersion, relaxed 32 placings, and has a work of separation of 0.71 J/m² for this one", "NbN ends, before relaxing and in one cell of its face, in N, Nb at 0.9 Å, N at 2.6 Å", "Ta₂Se ends, before relaxing and in one cell of its face, in Se, Ta at 1.2 Å, Ta at 2.8 Å"], "other_endings": [], "bonding": "shortest distance across 2.95 Å (Se–N, the film's atom first); contacts within 1.17 times their covalent radii and 0.7 Å of both atoms' shortest: none", "structure": {"cell_A": [[-5.746, 2.948, 0.0], [-2.873, -5.896, 0.0], [0.0, 0.0, 44.8]], "symbols": "Nb N Nb N Nb N Nb N Nb N Nb N Nb N Nb N Nb N Nb N Nb N Nb N Nb N Nb N Nb N Nb N Nb N Nb N Nb N Nb N Nb N Nb N Nb N Nb N Nb N Se Ta Ta Ta Ta Se Se Ta Ta Ta Ta Se Se Ta Ta Ta Ta Se Se Ta Ta Ta Ta Se Se Ta Ta Ta Ta Se Se Ta Ta Ta Ta Se Se Ta Ta Ta Ta Se Se Ta Ta Ta Ta Se", "substrate_atoms": 50, "positions_from_the_learned_potential_A": [[-5.75, -0.0, 6.71], [-4.31, -1.48, 7.55], [-5.75, -1.48, 9.23], [-4.31, -2.95, 10.09], [-5.75, -0.0, 11.8], [-4.31, -1.47, 12.65], [-5.74, -1.48, 14.36], [-4.31, -2.95, 15.21], [-5.75, -2.95, 16.97], [-4.31, -1.47, 17.57], [-5.75, 2.95, 6.71], [-4.31, 1.47, 7.55], [-5.75, 1.47, 9.23], [-4.31, -0.0, 10.09], [-5.75, 2.95, 11.8], [-4.31, 1.47, 12.65], [-5.74, 1.47, 14.36], [-4.31, 0.0, 15.21], [-5.74, 0.0, 16.95], [-4.33, 1.49, 17.59], [-2.87, -0.0, 6.71], [-1.44, -1.48, 7.55], [-2.87, -1.48, 9.23], [-1.44, -2.95, 10.09], [-2.87, -0.0, 11.8], [-1.44, -1.47, 12.65], [-2.87, -1.47, 14.36], [-1.44, -2.95, 15.2], [-2.88, -2.95, 16.95], [-1.45, -1.48, 17.56], [-5.75, -2.95, 6.71], [-4.31, -4.43, 7.55], [-2.87, 1.47, 9.23], [-1.44, -0.0, 10.09], [-5.75, -2.95, 11.8], [-4.31, -4.42, 12.65], [-5.74, -4.42, 14.37], [-1.44, 0.0, 15.21], [-2.87, 0.01, 16.97], [-4.3, -4.43, 17.59], [-2.87, -2.95, 6.71], [-7.18, -1.48, 7.55], [-2.87, -4.42, 9.23], [-7.18, -2.95, 10.09], [-2.87, -2.95, 11.8], [-7.18, -1.47, 12.65], [-2.87, -4.42, 14.36], [-7.18, -2.95, 15.2], [-2.87, -5.89, 16.95], [-7.17, -1.47, 17.56], [-2.85, -2.17, 38.09], [-6.44, 1.51, 36.81], [-2.85, -2.18, 35.16], [-6.44, 1.51, 33.59], [-2.85, -2.18, 31.91], [-6.44, 1.51, 30.62], [-2.85, -2.18, 27.76], [-6.44, 1.51, 26.47], [-2.85, -2.18, 24.78], [-6.44, 1.51, 23.24], [-2.87, -2.17, 21.55], [-6.43, 1.51, 20.33], [-5.72, -0.7, 38.09], [-3.57, 0.03, 36.81], [-5.72, -0.7, 35.16], [-3.57, 0.03, 33.59], [-5.72, -0.7, 31.91], [-3.57, 0.03, 30.62], [-5.72, -0.7, 27.76], [-3.57, 0.03, 26.47], [-5.72, -0.7, 24.78], [-3.57, 0.03, 23.23], [-5.71, -0.71, 21.55], [-3.55, 0.02, 20.24], [-4.29, -5.12, 38.09], [-7.88, -1.44, 36.81], [-4.29, -5.12, 35.16], [-7.88, -1.44, 33.59], [-4.29, -5.12, 31.91], [-7.88, -1.44, 30.62], [-4.29, -5.13, 27.76], [-7.88, -1.44, 26.47], [-4.29, -5.13, 24.78], [-7.88, -1.44, 23.24], [-4.3, -5.12, 21.57], [-2.14, -4.38, 20.33], [-7.16, -3.65, 38.09], [-5.01, -2.92, 36.81], [-7.16, -3.65, 35.16], [-5.0, -2.91, 33.59], [-7.16, -3.65, 31.91], [-5.01, -2.91, 30.62], [-7.16, -3.65, 27.76], [-5.0, -2.91, 26.47], [-7.16, -3.65, 24.78], [-5.01, -2.91, 23.23], [-7.15, -3.66, 21.57], [-5.03, -2.9, 20.25]], "relaxed_positions_A": [[-5.75, -0.0, 6.71], [-4.31, -1.48, 7.55], [-5.75, -1.48, 9.23], [-4.31, -2.95, 10.09], [-5.75, 0.0, 11.8], [-4.31, -1.47, 12.65], [-5.74, -1.47, 14.36], [-4.31, -2.95, 15.21], [-5.75, -2.95, 16.95], [-4.31, -1.47, 17.56], [-5.75, 2.95, 6.71], [-4.31, 1.47, 7.55], [-5.75, 1.47, 9.23], [-4.31, -0.0, 10.09], [-5.75, 2.95, 11.8], [-4.31, 1.47, 12.65], [-5.75, 1.48, 14.36], [-4.31, 0.0, 15.21], [-5.74, -0.0, 16.94], [-4.32, 1.48, 17.58], [-2.87, -0.0, 6.71], [-1.44, -1.48, 7.55], [-2.87, -1.48, 9.23], [-1.44, -2.95, 10.09], [-2.87, 0.0, 11.8], [-1.44, -1.47, 12.65], [-2.87, -1.47, 14.36], [-1.44, -2.95, 15.2], [-2.87, -2.94, 16.94], [-1.45, -1.48, 17.55], [-5.75, -2.95, 6.71], [-4.31, -4.43, 7.55], [-2.87, 1.47, 9.23], [-1.44, -0.0, 10.09], [-5.75, -2.95, 11.8], [-4.31, -4.42, 12.65], [-5.75, -4.42, 14.36], [-1.44, 0.0, 15.21], [-2.87, 0.0, 16.95], [-4.3, -4.43, 17.58], [-2.87, -2.95, 6.71], [-7.18, -1.48, 7.55], [-2.87, -4.42, 9.23], [-7.18, -2.95, 10.09], [-2.87, -2.95, 11.8], [-7.18, -1.47, 12.65], [-2.87, -4.42, 14.36], [-7.18, -2.95, 15.21], [-2.87, -5.9, 16.94], [-7.17, -1.47, 17.55], [-2.85, -2.18, 38.24], [-6.44, 1.51, 36.96], [-2.85, -2.18, 35.3], [-6.44, 1.51, 33.74], [-2.85, -2.18, 32.06], [-6.44, 1.51, 30.76], [-2.85, -2.18, 27.91], [-6.44, 1.51, 26.61], [-2.85, -2.18, 24.93], [-6.44, 1.51, 23.35], [-2.86, -2.18, 21.68], [-6.44, 1.5, 20.41], [-5.73, -0.7, 38.24], [-3.57, 0.03, 36.96], [-5.72, -0.7, 35.3], [-3.57, 0.03, 33.74], [-5.73, -0.7, 32.06], [-3.57, 0.03, 30.76], [-5.72, -0.7, 27.91], [-3.57, 0.03, 26.61], [-5.73, -0.7, 24.93], [-3.57, 0.03, 23.35], [-5.72, -0.7, 21.68], [-3.56, 0.03, 20.39], [-4.29, -5.12, 38.24], [-7.88, -1.44, 36.96], [-4.29, -5.13, 35.3], [-7.88, -1.44, 33.74], [-4.29, -5.13, 32.06], [-7.88, -1.44, 30.76], [-4.29, -5.13, 27.91], [-7.88, -1.44, 26.61], [-4.29, -5.13, 24.93], [-7.88, -1.44, 23.35], [-4.29, -5.12, 21.68], [-2.14, -4.38, 20.42], [-7.16, -3.65, 38.24], [-5.01, -2.92, 36.96], [-7.16, -3.65, 35.3], [-5.01, -2.91, 33.74], [-7.16, -3.65, 32.06], [-5.01, -2.91, 30.76], [-7.16, -3.65, 27.91], [-5.01, -2.91, 26.61], [-7.16, -3.65, 24.93], [-5.01, -2.91, 23.35], [-7.16, -3.65, 21.68], [-5.02, -2.91, 20.39]], "largest_force_eV_per_A": 0.025}, "run_times": ["structure search with the learned potential PET-MAD and D3 (98 atoms): 155 s on 16 vCPUs (AMD EPYC).", "r²SCAN+rVV10 relaxation of a slab in our DFT code, 3 runs (48 to 98 atoms): 43 to 593 s each on 16 vCPUs (AMD EPYC, Intel Xeon).", "r²SCAN+rVV10 single point of a slab in our DFT code, 3 runs (48 to 98 atoms): 24 to 339 s each on 16 vCPUs (AMD EPYC, Intel Xeon)."]}